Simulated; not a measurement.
{"formula": "CsMn2P6O18", "space_group": "P-1", "property": "refractive index and optical absorption", "method": {"name": "r²SCAN+U by independent particles, moved to HSE06's gap, without excitons, local fields, phonons or spin–orbit coupling", "program": "dft", "known_error": "We have no test on magnets, and in our tests on 54 other crystals with direct gaps over 1.2 eV, it missed the refractive index measured below the gap by 3% on average."}, "notes": ["HSE06 can hold up moments and open a false gap in a compound that is really a metal, as many with one d electron or a mixed valence are.", "The onsets share the error of HSE06's gap. In our tests on 44 magnetic insulators of 3d metals, HSE06 missed the measured gap, mostly an edge of absorption, by 0.7 eV on average, and was usually too wide.", "The remaining notes are on the crystal's structure and ground state.", "In our tests on oxides of divalent Mn or Ni, the gap in r²SCAN with a U was mostly too narrow, by up to 1.8 eV.", "r²SCAN+U can choose the wrong magnetic order, or give one to a crystal that really has none."], "caution": "Some of these results are doubtful; see the notes after them.", "structure": {"cell": {"a": 5.22, "b": 8.868, "c": 9.16, "alpha": 89.13, "beta": 74.66, "gamma": 74.64}, "sites": [["Cs", "1a", 0, 0, 0], ["Mn", "1e", 0.5, 0.5, 0], ["Mn", "1f", 0.5, 0, 0.5], ["P", "2i", 0.0497, 0.5439, 0.793], ["P", "2i", 0.0941, 0.7614, 0.542], ["P", "2i", 0.4944, 0.2558, 0.7531], ["O", "2i", 0.1447, 0.6033, 0.6307], ["O", "2i", 0.1576, 0.6102, 0.9051], ["O", "2i", 0.1877, 0.2004, 0.4782], ["O", "2i", 0.1901, 0.8815, 0.6079], ["O", "2i", 0.1915, 0.361, 0.7597], ["O", "2i", 0.257, 0.4353, 0.1701], ["O", "2i", 0.3144, 0.6828, 0.3847], ["O", "2i", 0.4362, 0.7047, 0.1045], ["O", "2i", 0.4999, 0.0902, 0.7274]], "relaxed_in": "r²SCAN+U (U = 1.7 eV on Mn)", "starting_structure": "a calculated one from the Materials Project"}, "values": {"refractive_index_at_long_wavelengths": 1.68, "electronic_permittivity": 2.83, "refractive_index_at_589_nm": 1.97, "refractive_index_at_589_nm_by_polarisation": {"at 44° from b": 2.72, "at 52° from c": 1.57, "at 37° from a": 1.62}, "birefringence_at_long_wavelengths": 0.293, "birefringence_at_589_nm": 1.154, "abbe_number": null, "onset_of_direct_absorption_at_1_per_μm_eV": 1.73, "onset_above_band_gap_eV": 0.01, "onset_of_direct_absorption_at_10_per_μm_eV": 2.05, "direct_absorption_at_589_nm_per_μm": 27, "efficiency_of_an_ideal_solar_cell_0.5_μm_thick_by_direct_absorption_percent": 10.3}, "ground_state": {"method": "r²SCAN+U", "program": "dft", "energy_above_hull_meV_per_atom": 1, "magnetic_order": "antiferromagnetic"}, "notes_on_the_results": {"notes": ["Every transition is moved up by 1.17 eV, which makes the least direct gap 1.73 eV, as in HSE06. That is also its band gap.", "The transition across r²SCAN+U's least direct gap is weak: its Kane energy 2|p|²/m is 0.02 eV, as a mean over polarisations. No transition at that point up to 3.0 eV higher has a mean Kane energy of 1 eV.", "Some polarisation reaches 1 per μm at 1.73 eV, and each has done so by 3.59 eV. But they don't all reach it at once until 5.36 eV.", "Up to 9 eV, the mean ε₂, smoothed by 0.1 eV, has peaks of 3.0 at 2.1 eV, 0.34 at 4.7 eV and 0.62 at 7.4 eV.", "Light of 589 nm lies above the direct gap, so the index there is the real part of a complex one, which we haven't tested and which can change fast with the wavelength. The mean index doesn't rise from 656 nm to 486, where it is 1.83 and 1.39, so it has no Abbe number.", "The mean indices, the absorption, its onsets and the efficiency are from n and k averaged over the three principal polarisations, whose permittivities are the eigenvalues of the complex tensor. The electronic permittivity is the mean of those eigenvalues in the static limit, and so needn't be the mean index squared. At 589 nm the three polarisations have indices of 1.57, 1.62 and 2.72, and coefficients 4πk/λ of 0.07, 0.06 and 81 per μm. The onsets that are given for single polarisations are for linear ones, which needn't be these. Where the polarisations differ much, a real film or powder can be far from their mean, depending on its grains' size and orientation. Strong transitions at lower photon energies push at least one polarisation's ε₁ near or below zero there. Local fields and those transitions' lifetimes would move and weaken that resonance, so the values at this wavelength are only rough.", "Sunlight (AM1.5G) offers 21.7 mA/cm² above the band gap of 1.73 eV, of which a film 500 nm thick on a mirror, with no reflection at its front, absorbs 8.0. With only the radiative loss of a perfect absorber with that gap, a film's efficiency would be 10.3%. That is as uncertain as the absorption near the edge.", "At photon energies where a polarisation has a negative ε₁ and an ε₂ under 0.05, it reflects light and hardly absorbs it, so its k counts as zero in the absorption, the onsets and the efficiency. That holds for a uniform film, and for these smeared lines, which have no far tails. Lines with tails could absorb much of that light, and so could a film of very fine grains, unless all three ε₁ are negative. Counting that k would raise the efficiency from 10.3 to 13.0%.", "The shift exceeds the gap that it corrects, so the strength of the absorption near the edge is uncertain. Where that absorption is strong, the index is uncertain too, even at long wavelengths. In a magnet one shift for all transitions is crude, and those within an ion's own shell, which colour many such crystals, are missing.", "The remaining notes are on the crystal's structure and ground state.", "The crystal's relaxation began in space group P1 with 27 atoms in the primitive cell, and ended within 0.03 Å of the higher symmetry of space group P-1."]}, "run_times": {"this_property": ["HSE06 single point with band energies (54 atoms, 12 k-points, bands at 8 k-points, spin-polarised): 4.2 min on 32 vCPUs (Intel Xeon).", "r²SCAN+U single point with independent-particle optics (54 atoms, 64 k-points, 362 bands, k·p interpolation between the k-points, spin-polarised): 14 min on 16 vCPUs (Intel Xeon).", "r²SCAN+U single point with independent-particle optics (54 atoms, 64 k-points, 1 k-point for the optics, 89 empty bands, spin-polarised): 7.8 min on 16 vCPUs (Intel Xeon).", "Together these used 8.2 vCPU-hours."]}}